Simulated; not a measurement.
{"formula": "Tl2BaMnBr6", "space_group": "P2_1/c", "property": "orbital make-up of the electronic states", "method": {"name": "r²SCAN+U+rVV10 (U = 1.7 eV on Mn), with Löwdin's projections of the states", "program": "our DFT code", "known_error": "In our tests on eleven compounds of Cr to Ni, VASP's U, which acts on other orbitals than our DFT code's, gave the d states 1 to 9 points more of the valence edge, in one made the lowest empty state another band's, and moved the d states' centre up by up to 0.4 eV and the anion's p down by up to 0.6 in the five where those were compared, while another choice of orbitals often changes a share by 10 to 60% of itself."}, "notes": ["Our DFT code projects the states on free atoms' orbitals, made orthogonal by Löwdin's method, and our own script averages over energy, so counts and shares are approximate.", "A shell's centre is the mean energy of the middle 80% of its filled states, over all its element's atoms, and its marks are the means around their 10% and 90% points. Its count includes its share of the bonds, so a formally empty shell has one too.", "The U lowers the filled states of the shell that it acts on and raises the empty ones, so these figures depend on its size.", "The shares of the highest filled and the lowest empty state are means over any states that are degenerate with them. Those within 0.3 eV can differ, since a flatter band nearby can outweigh that state.", "The rest of the states lies in shells that aren't named, such as most elements' outer s, or in no orbital, as between the atoms. Most metals' empty p shells aren't projected on, so their neighbours' counts and shares take in part of that weight.", "The empty d shell of Ba is projected on for the shares, and not for the counts.", "The d shell of Ba is wide enough to take in part of the neighbours' states, so its weight in the filled states can be too high.", "These states are calculated without spin–orbit coupling, which would split Ba 5p, Br 4p and Tl 6p.", "The remaining notes are on the crystal's structure and ground state.", "In our tests on five chlorides and bromides, the gap in r²SCAN with a U was up to 1.5 eV too narrow.", "With spin–orbit coupling a gap in r²SCAN+U+rVV10 is usually too narrow, so it needn't be nearer the real one than the gap without.", "r²SCAN+U+rVV10 can choose the wrong magnetic order, or give one to a crystal that really has none."], "caution": "The crystal's structure or ground state is in some doubt; see the notes after the results.", "values": {"filled_shells": {"Tl 6s": {"electrons_per_atom": 2.0, "centre_eV": -3.35, "lower_mark_eV": -4.5, "upper_mark_eV": -0.3}, "Tl 6p": {"electrons_per_atom": 0.9, "centre_eV": null, "lower_mark_eV": null, "upper_mark_eV": -1.1}, "Ba 5p": {"electrons_per_atom": 6.0, "centre_eV": -11.66, "lower_mark_eV": -12.3, "upper_mark_eV": -11.6}, "Mn 3d": {"electrons_per_atom": 5.2, "centre_eV": -3.1, "lower_mark_eV": -3.8, "upper_mark_eV": -0.9}, "Br 4p": {"electrons_per_atom": 5.6, "centre_eV": -1.58, "lower_mark_eV": -3.2, "upper_mark_eV": -0.5}}, "shares_within_0.3_eV_of_the_valence_band_top_percent": {"Br 4p": 71, "Tl 6s": 17, "Mn 3d": 9, "Ba 5d": 1, "Tl 6p": 1, "the rest": 1}, "shares_within_0.3_eV_of_the_conduction_band_bottom_percent": {"Tl 6p": 44, "Mn 3d": 22, "Ba 5d": 16, "Br 4p": 5, "the rest": 13}, "shares_of_the_highest_filled_state_percent": {"Br 4p": 68, "Tl 6s": 20, "Mn 3d": 8, "Ba 5d": 1, "Tl 6p": 1, "the rest": 1}, "shares_of_the_lowest_empty_state_percent": {"Tl 6p": 49, "Mn 3d": 19, "Ba 5d": 17, "Br 4p": 3, "the rest": 11}}, "structure": {"cell": {"a": 7.304, "b": 8.301, "c": 13.349, "beta": 124.42}, "sites": [["Tl", "4e", 0.2902, 0.0924, 0.749], ["Ba", "2a", 0, 0, 0], ["Mn", "2d", 0.5, 0, 0.5], ["Br", "4e", 0.1433, 0.0413, 0.2714], ["Br", "4e", 0.2396, 0.6606, 0.0497], ["Br", "4e", 0.4158, 0.2121, 0.0633]], "relaxed_in": "r²SCAN+U+rVV10 (U = 1.7 eV on Mn)", "starting_structure": "a calculated one from the Alexandria database"}, "ground_state": {"method": "r²SCAN+U+rVV10", "program": "our DFT code", "energy_above_hull_meV_per_atom": 65, "magnetic_order": "antiferromagnetic", "kind_of_order_is_decided_in_this_method": false}, "notes_on_the_results": {"notes": ["Part of Tl 6p lies far down, among the s bands, which pull its lower mark down to −14.0 eV, and can pull its centre too, which comes out at −3.87 eV, so neither is given as a value.", "Energies are from the valence-band top, and states are counted down to −12 eV, or −17 for Tl 6s, Tl 6p, Ba 5p and Br 4p. A shell may have gaps between its marks, so its centre is a mean and needn't be a level. Weight in a distant band can pull a mark far out, and the centre too.", "The highest energy at which Ba 5p holds most of the states is −11.57 eV, and the next band begins 1.70 eV above that.", "The remaining notes are on the crystal's structure and ground state.", "The magnetic order is undecided, since the lowest states are too close to rank with confidence. The spins lie 7.3 Å or more apart and hardly couple, so they would be paramagnetic at all but the lowest temperatures.", "The gap depends on the order: in r²SCAN+U+rVV10 and on the same k-points, another state, with a net moment of 5.0 μB per formula unit, has a gap that is 0.18 eV narrower.", "The ground state's band edges weren't searched for again with spin–orbit coupling, so its gap with that may be too wide."]}, "run_times": {"this_property": ["Our DFT code, r²SCAN+U+rVV10 single point with density of states, 2 runs (40 atoms, 36 k-points, 200-point k-mesh for the density of states, spin-polarised): 12 to 17 min each on 16 vCPUs (Intel Xeon).", "Of these, the runs added for the analysis of the shells (methods run: r²SCAN+U+rVV10) used 3.3 vCPU-hours.", "Of these, the runs added for the analysis of the band edges (methods run: r²SCAN+U+rVV10) used 4.6 vCPU-hours.", "A calculation may also rest on runs that weren't added for it."]}}